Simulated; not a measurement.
{"fragment": "Rh(CH2CHCH2)2(CH2CCH2)", "formula": "RhC9H14", "face": "MnP-type RhSi(011)", "about": "Part of a network of reactions for the thermal atomic layer deposition of RhSi on itself. The slab was cut from the crystal at rev-vdW-DF2's lattice (a = 5.570, b = 3.107, c = 6.393 Å), and is 7.0 Å thick, with its lowest 50% of atoms held and Si outermost. In rev-vdW-DF2 it had the lowest surface energy of 38 endings of 9 low-index faces that aren't polar, each in its smallest cell, at chemical potentials midway between those of the film's equilibria with its two neighbouring solids. In rev-vdW-DF2's tests of this slab with Cl, CO and an adatom, a finer k-mesh than the energies' moved an energy of adsorption by up to 0.02 eV (1.2%), and more held layers by 0.05 eV (3.8%), where the percentages are of those energies' mean size. The film is taken to be this form of the crystal, though it may grow in another, or be amorphous.", "method": "Plane-wave PAW DFT. rev-vdW-DF2 made the structures and vibrations, from starts that learned potentials proposed, and r²SCAN+rVV10, optB88-vdW and RPBE are single points on those structures. optB88-vdW is close kin to rev-vdW-DF2, so their agreement shows little, and RPBE has no dispersion, so it binds large fragments too weakly. A star marks what is adsorbed. Each fragment is alone in its cell on a clean face, where a film that grows is crowded and rough. Energies are electronic, with no zero-point energy unless they say so. The slab is Rh48Si48, with its lowest 48 atoms held, in a cell of 1.58 nm² by 25 Å, with a dipole correction. Its k-mesh is 2×2 shifted for structures and 2×2 shifted for energies, which are extrapolated from a Gaussian smearing of 0.2 eV. Each energy had a search for lower electronic states. rev-vdW-DF2's also tested for a magnet, and the other methods have spin only where it found one. Free molecules and solids were relaxed in rev-vdW-DF2 too, in cells and meshes of their own, and each method has one cutoff for them and the slab. Atoms count as bonded within 1.22 times the sum of their covalent radii plus 0.1 Å, and hollows of different stacking aren't told apart. Wavenumbers are with the slab held still, so by the reduced mass the stretch of a bond to one of its atoms is too low, by up to about half where that atom is much the lighter.", "search": "The learned potential PET-MAD relaxed 112 starts, which were made by docking it at random sites. It then tried 96 changes to the lowest. Another learned potential relaxed 144 more starts. DFT relaxed 5 of the proposed structures. Its state came from none of those searches' starts, but from a second search or a saddle's descent.", "known_errors": ["Against 9 binding energies of H, O and small molecules on Ru, Rh and Ir, derived from measurements, the mean absolute error was 0.33 eV (29% of the mean size) in rev-vdW-DF2, 0.49 (43%) in r²SCAN+rVV10, 0.33 (29%) in optB88-vdW and 0.29 (25%) in RPBE. In rev-vdW-DF2, all of them were too strong. RPBE's error is mostly that of NH₃ and two alkanes, which it binds too weakly or not at all. In rev-vdW-DF2, 7 differences between them of over 0.2 eV (0.61 on average) were 25% off, and 100% had the right sign. So rev-vdW-DF2 missed our pass mark (0.2 eV and 25%, with differences under 50% off and 85% right in sign). Trends between faces are barely tested. No measured case had a halogen, a precursor or a large ligand, or was on Mo or a compound.", "In all 26 whole reactions that were checked against tabulated enthalpies (of metal halides, carbonyls and RuO₄), all four methods put the way from the gaseous precursor to the film too far uphill, by a mean 1.6 to 1.9 eV a molecule (47% to 57% of the mean size). Their spread doesn't show this error, and how it's shared among the steps is unknown.", "A random 75 early fragments were searched again, about three times as hard and from another seed. In rev-vdW-DF2 that found a state over 0.1 eV lower (3% of a mean formation energy) in 6 of them, by at most 0.8 eV. The larger ones among them had had about 50 to 65 starts on PET-MAD, where later ones have 112."], "first_starts_that_became_something_else_on_PET-MAD": {"Rh(CH2CHCH2)(CH2CCH2)* + CH2CHCH2*": 10, "Rh(CH2CHCH2C(CH2)CH2)(CH2CHCH2)*": 1, "Rh(CH2CHCH2)* + CH2CHCH2* + CH2CCH2*": 1}, "formation_energy_eV": {"reaction": "Rh(solid) + 9 CH4(g) → Rh(CH2CHCH2)2(CH2CCH2)* + 11 H2(g)", "rev-vdW-DF2": 7.94, "r²SCAN+rVV10": 8.63, "optB88-vdW": 7.88, "RPBE": 11.11, "range": "3.23 eV, 36% of their mean size (0.75 eV without RPBE)", "signs": "agree"}, "in_rev-vdW-DF2": {"bonded": "Rh to 2 Rh and 1 Si; C to 1 Si (×4); C to 1 Rh (×2)", "bonds_to_the_slab_Å": {"Rh1–Rh(s)": [2.72, 2.83], "Rh1–Si(s)": [2.78], "C7–Si(s)": [1.94], "C10–Si(s)": [1.94], "C15–Si(s)": [1.93], "C18–Si(s)": [1.97], "C21–Rh(s)": [2.09], "C22–Rh(s)": [2.19]}, "own_bonds_Å": {"Rh1–C2": 2.18, "Rh1–C5": 2.19, "C2–C5": 1.41, "C5–C7": 1.5, "Rh1–C13": 2.11, "C10–C13": 1.51, "C13–C15": 1.54, "Rh1–C21": 2.09, "C18–C21": 1.5, "C21–C22": 1.48}, "bader_charge_e": -2.3, "bader_charges_e": {"Rh1": 0.33, "C2": -0.08, "C5": -0.08, "C7": -0.59, "C10": -0.6, "C13": -0.04, "C15": -0.62, "C18": -0.56, "C21": -0.18, "C22": -0.12}, "work_function_eV": {"clean": 4.84, "with_it": 4.18}, "d_band_centre_of_the_bonded_atoms_when_clean_eV": -2.06, "largest_move_of_a_slab_atom_Å": 0.29, "poses_and_their_eV_above_it_on_the_structures_mesh": [["Rh to 2 Rh and 1 Si; C to 1 Si (×4); C to 1 Rh (×2)", 0.0], ["Rh to 2 Rh and 1 Si; C to 1 Si (×3); C to 1 Rh", 0.26], ["Rh to 2 Rh; C to 1 Si (×4); C to 1 Rh", 0.27], ["Rh to 3 Rh; C to 1 Si (×3); C to 1 Rh; C to 1 Rh and 1 Si", 0.29], ["Rh to 4 Rh and 2 Si; C to 1 Si (×3); C to 1 Rh (×2)", 0.35]], "structure_Å": "Rh1 0.00 0.00 1.52; C2 0.86 -0.25 3.50; H3 0.06 -0.32 4.24; H4 1.62 0.49 3.73; C5 1.20 -1.37 2.72; H6 0.54 -2.25 2.76; C7 2.58 -1.64 2.19; H8 2.86 -2.68 2.39; H9 3.33 -1.00 2.68; C10 -2.50 1.19 2.05; H11 -2.16 2.01 2.70; H12 -3.61 1.17 2.09; C13 -1.88 -0.12 2.46; H14 -1.66 -0.13 3.53; C15 -2.63 -1.42 2.11; H16 -3.56 -1.43 2.71; H17 -2.05 -2.30 2.45; C18 0.63 3.15 1.98; H19 1.31 3.52 2.76; H20 -0.41 3.19 2.34; C21 1.02 1.82 1.40; C22 2.47 1.56 1.34; H23 2.85 0.82 2.06; H24 3.03 2.50 1.46; Rh(s) -1.26 -0.66 -0.93; Rh(s) 0.37 1.69 -0.58; Si(s) -1.95 1.48 0.21; Si(s) 2.79 -1.53 0.26; Si(s) -3.10 -1.75 0.26; Si(s) 0.57 4.11 0.27; Rh(s) 3.01 0.82 -0.64"}, "run_times": ["a search for a fragment's poses with the learned potential PET-MAD (120 atoms): 1,116 s on 16 vCPUs (AMD EPYC).", "relaxations with a learned potential, and not DFT (120 atoms): 40 s on one shared H100.", "rev-vdW-DF2 relaxation of a slab, 6 runs (96 to 120 atoms): 34 to 479 s each on 16 vCPUs (AMD EPYC, AMD EPYC 9755).", "rev-vdW-DF2 single point on a slab, with a search for lower electronic states, 3 runs (96 to 120 atoms): 30 to 587 s each on 16 vCPUs (AMD EPYC, AMD EPYC 9755).", "r²SCAN+rVV10 single point on a slab, with a search for lower electronic states, 2 runs (96 to 120 atoms): 138 to 361 s each on 16 vCPUs (AMD EPYC, AMD EPYC 9755).", "optB88-vdW single point on a slab, with a search for lower electronic states, 2 runs (96 to 120 atoms): 26 to 107 s each on 16 vCPUs (AMD EPYC, AMD EPYC 9755).", "RPBE single point on a slab, with a search for lower electronic states, 2 runs (96 to 120 atoms): 19 to 79 s each on 16 vCPUs (AMD EPYC, AMD EPYC 9755).", "rev-vdW-DF2 force constants of an adsorbate by finite differences in the DFT code, 4 runs (120 atoms): 1,555 to 2,018 s each on 16 vCPUs (AMD EPYC 9755)."]}